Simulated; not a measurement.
{"material": "amorphous SiO₂/largely crystalline HfO₂ with an oxide layer of 75% C and 25% Dy", "family": "dipole layers between amorphous silica and largely crystalline hafnia", "design": {"dopant": "Dy", "codopant": "C", "share": 75}, "added_cations_1e14_per_cm2": {"C": 5.44, "Dy": 1.81}, "method": "Learned potentials made this structure. NEP89 quenched the two films, and PET-MAD relaxed them, and then, with every mass set to 25 u, melted the middle of the stack at 5000 K, held it at 3200 K for 4.5 ps, cooled it to 1400 K in 9 ps and then to 100 K, and relaxed it. r²SCAN in our DFT code at 500 eV (PAW, Γ point, dipole correction) then relaxed it for up to 12 steps, towards 0.12 eV/Å. Atoms tagged 0 stayed where the potentials put them, and those tagged 2 moved as one body. The undoped stacks' and crystalline oxides' values were calculated beforehand in our DFT code, with the same PAW files. A threshold shift is the vacuum step of a blank, which is the same stack with a layer of HfO₂, less this stack's. The learned potential is poor for open 4f shells, so it melted Y in place of Dy, and only the DFT relaxation tells the two apart. There Dy is trivalent, with its 4f electrons held in the core, so their levels are left out of the gap. In trials with C alone, no chain of bonds joined the silica to the hafnia in 12 of 16 cells. The shift of such a cell is that of two separate faces with the oxide between them, and not of a bonded gate stack. About half of the carbon was free CO₂.", "check_against_measurements": "This method missed its check: for six elements, differences between mean shifts were 0.32 V off, where 0.25 was allowed and predicting no change gives 0.44. That supports a large change's direction, and not its size. The other quantities are unchecked. No measured shift was compared for C. Measured with Dy alone, in other stacks: about −0.25 V from a 1 nm cap, of which an unknown share reached the interface (Van Elshocht et al., Journal of Vacuum Science and Technology B 27, 209, 2009).", "limits": "There is no silicon channel, gate metal or fixed charge, and the layer was put at the interface by hand. The potentials have no explicit long-range electrostatics. PET-MAD's energies favour large dipoles more than r²SCAN's do, so it probably exaggerates differences between layers. The slab's free faces can set its gap. The melt's height is fixed by an assumed volume for each oxide, which the added thickness mostly repeats.", "note": "This is one small glass. Its step scatters from glass to glass by 0.6 to 1.2 V, depending on the layer, so only the mean of many is a prediction. A state's shares are as our DFT code divides it among the atoms, and another division would give other shares.", "caution": "Some of these results are doubtful; see the notes after them.", "zero_of_the_shifts": "The blank only adds HfO₂ to HfO₂, which should shift nothing, yet its vacuum step lies 0.26 ± 0.05 V from that of the stack with no layer, for an unknown cause. So the zero of these shifts is unsure by about that much, and those from the blank were mostly more negative than the measured ones.", "r2SCAN": {"vacuum_step_hafnia_less_silica_eV": 0.089, "slab_gap_eV": 3.276, "highest_filled_state_shares": {"O": 0.95, "Si": 0.0, "Hf": 0.01, "C": 0.02, "Dy": 0.02}, "lowest_empty_state_shares": {"O": 0.65, "Si": 0.19, "Hf": 0.0, "C": 0.01, "Dy": 0.15}, "threshold_shift_V": -1.734, "largest_force_left_eV_per_angstrom": 1.1, "dopants": {"C": {"effective_coordination_number": 2.33, "oxygen_bond_angstrom": 1.204, "share_of_its_oxygens_on_Si": 0.0, "share_of_its_oxygens_on_Hf": 0.36}, "Dy": {"effective_coordination_number": 4.74, "oxygen_bond_angstrom": 2.208, "share_of_its_oxygens_on_Si": 0.5, "share_of_its_oxygens_on_Hf": 0.3}}, "Si_O_Si_bridges": 46, "oxygens_on_one_Si": 4, "O_O_bonds": 0}, "structure_from_the_learned_potentials": {"cell_angstrom": [10.5, 10.5, 30.0], "elements": "O Si Si O O Si Si O O Si O O Si O O O O O Si O O O O O O O O O Si O O Si O O O Si Si O O O Si O O O Si O O Si O O Si Si Si O Si O O O O Si O O Si Si Si O Si Si O O O O O O Hf O Hf Hf O O O O Hf Hf O Hf O O O O O O Hf Hf O O Hf Hf O O Hf O O Hf Hf O O O O Hf Hf O O Hf O O Hf O O O O O Hf O O Hf O Hf O Hf O O O O Hf O O O Hf O O O O Hf O O O O O O O C C Dy C C O C O Dy O O O O C O O", "tags": "01110100000101101000111101010101000000001111011110100011100101011101100111221122212122111222121122112212222111121121112212121211122222121122112111111111111111111111111", "positions_angstrom": [[0.079, 10.281, 7.657], [7.382, 2.866, 11.617], [6.876, 5.648, 10.798], [1.127, 3.565, 9.841], [1.404, 2.57, 7.453], [6.478, 3.295, 9.039], [5.028, 10.358, 7.021], [2.867, 2.865, 5.343], [10.083, 4.404, 7.677], [9.795, 4.608, 6.065], [2.537, 8.238, 8.425], [7.546, 2.566, 10.026], [1.362, 2.436, 5.832], [8.731, 8.692, 12.014], [4.297, 0.469, 10.851], [9.0, 10.304, 5.498], [7.708, 6.981, 10.414], [5.268, 10.115, 8.6], [1.043, 3.939, 8.253], [8.203, 4.44, 5.714], [8.674, 9.183, 9.309], [5.524, 6.184, 11.526], [8.49, 2.031, 12.426], [0.861, 9.074, 10.096], [4.459, 1.349, 6.718], [10.421, 0.0, 12.623], [0.972, 0.906, 5.441], [4.396, 8.294, 10.325], [0.024, 10.211, 6.02], [1.339, 4.939, 12.12], [4.045, 9.175, 6.488], [4.563, 2.115, 10.979], [6.815, 3.069, 7.497], [0.403, 8.743, 5.498], [2.076, 5.134, 7.858], [9.358, 0.05, 8.709], [3.682, 5.298, 8.08], [0.218, 3.483, 5.305], [10.279, 6.094, 5.616], [7.656, 1.917, 5.378], [4.189, 6.758, 10.822], [0.576, 7.65, 12.591], [7.543, 4.502, 11.771], [0.652, 2.365, 12.163], [0.621, 7.326, 6.238], [3.839, 5.649, 9.669], [5.032, 2.667, 9.532], [5.15, 9.708, 10.146], [6.593, 9.492, 10.823], [2.228, 7.192, 6.028], [9.988, 8.851, 13.006], [4.264, 2.882, 6.189], [7.805, 0.562, 6.243], [8.265, 0.832, 7.788], [9.933, 1.575, 13.031], [3.06, 2.726, 11.374], [6.522, 4.886, 9.394], [6.435, 10.212, 6.239], [4.238, 3.925, 7.446], [1.409, 6.555, 11.721], [4.31, 6.599, 7.327], [1.04, 6.571, 10.139], [3.308, 7.849, 7.037], [1.569, 3.512, 11.403], [1.101, 7.848, 9.105], [10.004, 0.955, 9.86], [7.058, 3.302, 5.926], [7.946, 8.585, 10.623], [2.993, 6.875, 11.902], [5.545, 3.432, 5.31], [0.199, 7.421, 7.823], [5.81, 2.436, 11.995], [7.068, 0.213, 20.787], [2.153, 9.021, 19.014], [4.292, 3.74, 23.169], [0.41, 3.742, 24.644], [6.017, 8.976, 20.581], [3.384, 7.329, 19.215], [5.707, 5.494, 22.686], [3.177, 5.489, 22.881], [2.851, 0.238, 24.692], [7.064, 7.217, 20.876], [6.955, 1.989, 24.27], [0.726, 5.418, 20.604], [8.429, 5.49, 22.882], [6.956, 8.988, 24.27], [1.006, 0.264, 16.33], [1.887, 0.513, 20.422], [9.941, 5.572, 19.104], [8.101, 7.238, 24.694], [5.66, 3.742, 24.642], [5.704, 1.992, 22.684], [9.901, 1.897, 16.603], [1.706, 8.987, 24.271], [9.972, 8.802, 18.933], [1.789, 3.765, 20.4], [1.706, 5.488, 24.272], [4.293, 7.24, 23.171], [2.151, 6.259, 17.891], [9.804, 7.307, 21.061], [1.706, 1.989, 24.27], [0.41, 0.242, 24.643], [7.551, 2.221, 19.429], [9.543, 3.74, 23.17], [9.542, 7.241, 23.17], [0.409, 7.244, 24.646], [0.455, 1.993, 22.686], [2.989, 0.723, 17.235], [10.126, 1.976, 18.911], [8.538, 7.164, 19.5], [5.739, 5.579, 20.483], [3.178, 8.988, 22.882], [9.846, 0.174, 20.943], [8.792, 3.795, 19.012], [8.101, 0.238, 24.692], [8.956, 3.527, 17.08], [8.553, 0.248, 19.331], [5.045, 3.74, 21.007], [2.851, 7.236, 24.694], [3.178, 1.991, 22.881], [7.515, 8.944, 19.116], [8.428, 8.99, 22.882], [3.504, 0.128, 19.204], [2.852, 3.739, 24.695], [1.84, 7.098, 20.591], [9.542, 0.24, 23.169], [4.541, 0.175, 21.056], [5.832, 1.898, 20.512], [1.474, 2.326, 16.836], [4.291, 0.24, 23.169], [5.659, 0.244, 24.642], [0.457, 5.494, 22.687], [8.428, 1.991, 22.88], [5.659, 7.243, 24.645], [0.761, 8.994, 20.466], [0.456, 8.993, 22.686], [9.729, 3.716, 21.013], [4.689, 5.89, 18.896], [6.956, 5.488, 24.271], [5.706, 8.993, 22.687], [4.508, 7.282, 21.053], [7.424, 5.26, 19.345], [8.102, 3.738, 24.694], [0.718, 2.124, 20.599], [2.617, 10.207, 13.042], [0.275, 6.663, 16.718], [7.417, 6.521, 14.86], [4.692, 8.962, 19.025], [9.929, 1.848, 14.58], [6.42, 1.779, 15.868], [4.171, 8.862, 14.113], [6.091, 0.711, 16.18], [7.775, 6.888, 15.884], [1.28, 0.434, 10.797], [3.393, 9.525, 13.589], [1.88, 1.111, 16.803], [8.147, 7.289, 16.922], [1.485, 6.942, 17.01], [4.76, 1.637, 18.943], [10.352, 8.891, 16.599], [3.844, 3.209, 14.668], [5.764, 10.14, 16.472], [1.998, 8.009, 16.508], [5.086, 4.94, 15.586], [4.465, 4.069, 15.142], [9.685, 8.819, 14.544], [8.91, 0.292, 17.256]]}, "structure_after_r2SCAN": {"cell_angstrom": [10.5, 10.5, 30.0], "elements": "O Si Si O O Si Si O O Si O O Si O O O O O Si O O O O O O O O O Si O O Si O O O Si Si O O O Si O O O Si O O Si O O Si Si Si O Si O O O O Si O O Si Si Si O Si Si O O O O O O Hf O Hf Hf O O O O Hf Hf O Hf O O O O O O Hf Hf O O Hf Hf O O Hf O O Hf Hf O O O O Hf Hf O O Hf O O Hf O O O O O Hf O O Hf O Hf O Hf O O O O Hf O O O Hf O O O O Hf O O O O O O O C C Dy C C O C O Dy O O O O C O O", "tags": "01110100000101101000111101010101000000001111011110100011100101011101100111221122212122111222121122112212222111121121112212121211122222121122112111111111111111111111111", "positions_angstrom": [[0.079, 10.281, 7.657], [7.439, 2.873, 11.601], [6.912, 5.648, 10.781], [1.157, 3.565, 9.822], [1.404, 2.57, 7.453], [6.504, 3.293, 9.041], [5.028, 10.358, 7.021], [2.867, 2.865, 5.343], [10.083, 4.404, 7.677], [9.795, 4.608, 6.065], [2.537, 8.238, 8.425], [7.588, 2.571, 10.007], [1.362, 2.436, 5.832], [8.748, 8.677, 12.014], [4.336, 0.464, 10.858], [9.0, 10.304, 5.498], [7.737, 6.98, 10.388], [5.268, 10.115, 8.6], [1.043, 3.939, 8.253], [8.203, 4.44, 5.714], [8.678, 9.183, 9.296], [5.557, 6.176, 11.508], [8.551, 2.027, 12.384], [0.816, 9.047, 10.076], [4.459, 1.349, 6.718], [10.465, -0.025, 12.519], [0.972, 0.906, 5.441], [4.422, 8.286, 10.306], [0.024, 10.211, 6.02], [1.392, 4.911, 12.104], [4.045, 9.175, 6.488], [4.614, 2.109, 10.977], [6.815, 3.069, 7.497], [0.403, 8.743, 5.498], [2.076, 5.134, 7.858], [9.358, 0.05, 8.709], [3.682, 5.298, 8.08], [0.218, 3.483, 5.305], [10.279, 6.094, 5.616], [7.656, 1.917, 5.378], [4.22, 6.752, 10.815], [0.58, 7.608, 12.541], [7.598, 4.509, 11.743], [0.715, 2.321, 12.059], [0.621, 7.326, 6.238], [3.857, 5.641, 9.664], [5.07, 2.64, 9.516], [5.177, 9.701, 10.148], [6.621, 9.485, 10.811], [2.228, 7.192, 6.028], [10.041, 8.84, 12.966], [4.264, 2.882, 6.189], [7.805, 0.562, 6.243], [8.265, 0.832, 7.788], [10.004, 1.548, 12.933], [3.122, 2.744, 11.333], [6.545, 4.883, 9.382], [6.435, 10.212, 6.239], [4.238, 3.925, 7.446], [1.446, 6.525, 11.71], [4.31, 6.599, 7.327], [1.083, 6.54, 10.122], [3.308, 7.849, 7.037], [1.625, 3.498, 11.372], [1.106, 7.825, 9.106], [10.028, 0.955, 9.843], [7.058, 3.302, 5.926], [7.974, 8.58, 10.622], [3.022, 6.873, 11.884], [5.545, 3.432, 5.31], [0.199, 7.421, 7.823], [5.868, 2.447, 11.969], [7.692, 0.136, 20.538], [2.752, 8.998, 18.61], [4.983, 3.682, 22.886], [1.102, 3.685, 24.36], [6.626, 8.903, 20.295], [4.054, 7.292, 18.792], [6.399, 5.437, 22.403], [3.869, 5.432, 22.598], [3.543, 0.18, 24.408], [7.699, 7.164, 20.618], [7.647, 1.931, 23.986], [1.37, 5.351, 20.333], [9.12, 5.432, 22.598], [7.648, 8.93, 23.986], [1.483, 0.393, 16.238], [2.527, 0.451, 20.122], [10.579, 5.517, 18.839], [8.792, 7.18, 24.41], [6.352, 3.685, 24.358], [6.396, 1.935, 22.4], [10.355, 1.943, 16.444], [2.398, 8.929, 23.987], [10.559, 8.831, 18.682], [2.42, 3.702, 20.059], [2.398, 5.431, 23.988], [4.985, 7.182, 22.887], [3.316, 6.787, 16.94], [10.496, 7.266, 20.773], [2.398, 1.931, 23.986], [1.102, 0.184, 24.359], [8.21, 2.186, 19.27], [10.235, 3.682, 22.886], [10.234, 7.183, 22.886], [1.101, 7.186, 24.362], [1.147, 1.936, 22.402], [3.461, 0.989, 17.084], [10.751, 1.965, 18.622], [9.159, 7.116, 19.259], [6.332, 5.526, 20.213], [3.87, 8.931, 22.598], [10.515, 0.138, 20.67], [9.388, 3.78, 18.825], [8.793, 0.18, 24.408], [9.399, 3.569, 16.882], [9.156, 0.183, 19.109], [5.659, 3.668, 20.721], [3.543, 7.178, 24.41], [3.869, 1.933, 22.597], [8.116, 8.872, 18.842], [9.12, 8.932, 22.598], [4.135, 0.088, 18.885], [3.544, 3.681, 24.411], [2.485, 6.993, 20.094], [10.234, 0.182, 22.885], [5.155, 0.118, 20.75], [6.459, 1.829, 20.227], [1.948, 2.507, 16.413], [4.983, 0.182, 22.885], [6.351, 0.186, 24.359], [1.149, 5.436, 22.403], [9.12, 1.933, 22.596], [6.351, 7.185, 24.361], [1.423, 8.955, 20.136], [1.148, 8.935, 22.402], [10.398, 3.665, 20.75], [5.263, 5.763, 18.619], [7.648, 5.431, 23.987], [6.398, 8.935, 22.403], [5.153, 7.252, 20.744], [8.03, 5.222, 19.118], [8.794, 3.681, 24.41], [1.358, 2.062, 20.313], [2.587, 9.943, 12.916], [1.126, 6.88, 16.504], [8.392, 5.794, 14.928], [5.315, 8.918, 18.7], [10.138, 1.834, 14.455], [7.051, 1.392, 15.26], [4.632, 9.044, 13.605], [6.776, 0.347, 15.696], [8.639, 6.389, 15.889], [1.326, 0.4, 10.75], [3.602, 9.474, 13.296], [2.356, 1.304, 16.582], [8.867, 7.025, 16.852], [2.322, 7.324, 16.32], [5.543, 1.447, 18.573], [10.881, 8.988, 16.403], [4.022, 2.151, 14.263], [6.478, 9.801, 16.096], [2.467, 8.371, 15.597], [5.087, 3.825, 15.47], [4.553, 2.986, 14.884], [9.811, 8.853, 14.512], [9.393, 0.299, 17.047]]}, "notes_on_the_results": {"known_limit": "Where our DFT code holds a lanthanide's 4f shell in the core, it uses pslibrary's PAW files with an added f projector. That projector was set by agreement with VASP, so a repeat in VASP isn't wholly independent. "}, "run_times": ["melt and quench of 2 cells with the learned potential PET-MAD, 64 runs (167 atoms): 2,157 to 5,094 s each on 4 vCPUs (AMD EPYC, Intel Xeon).", "r²SCAN relaxation in our DFT code, 122 runs (167 atoms): 182 to 1,385 s each on 16 vCPUs (AMD EPYC, Intel Xeon).", "HSE06 single point in our DFT code, 4 runs (167 atoms): 470 to 719 s each on 16 vCPUs (AMD EPYC).", "r²SCAN relaxation in our DFT code (167 atoms): 643 s on 16 vCPUs (AMD EPYC)."]}